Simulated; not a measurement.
{"formula": "TiCl4", "space_group": "P2_1/c", "property": "Bader charges", "method": {"name": "r²SCAN+rVV10, with Bader's analysis of the density", "program": "our DFT code", "known_error": "In our tests on over 100 crystals, our DFT code's and VASP's mean charges of an element differed by 0.01 e in the median, and by about 0.3 e at most, in perchlorates, where our DFT code's match a calculation with all the electrons."}, "notes": ["A Bader charge is not an oxidation state: in a salt it's usually smaller, and in an alloy it also counts how the atoms share the space.", "Our own script averages the atoms' charges, and gives any maximum of the density on a bond between two like atoms of a non-metal or metalloid to those atoms.", "The remaining notes are on the crystal's structure and ground state.", "A real form can lie above another if it is made at high pressure or temperature. DFT can also misrank two forms, as r²SCAN puts rutile above anatase, and hcp Co above bcc.", "In a crystal of molecules, the gap in r²SCAN+rVV10 was typically 35 to 45% narrower than by G₀W₀ in our tests."], "caution": "The crystal's structure or ground state is in some doubt; see the notes after the results.", "structure": {"cell": {"a": 9.558, "b": 6.406, "c": 9.577, "beta": 102.05}, "sites": [["Ti", "4e", 0.25, 0.0786, 0.3698], ["Cl", "4e", 0.0676, 0.0767, 0.1911], ["Cl", "4e", 0.1916, 0.581, 0.0495], ["Cl", "4e", 0.311, 0.1009, 0.9274], ["Cl", "4e", 0.427, 0.5832, 0.8065]], "relaxed_in": "r²SCAN+rVV10", "starting_structure": "a measured one from the Crystallography Open Database"}, "values": {"mean_charges_e": {"Ti": 2.02, "Cl": -0.51}, "mean_basin_volumes_Å3": {"Ti": 9.6, "Cl": 33.4}}, "ground_state": {"method": "r²SCAN+rVV10", "program": "our DFT code", "energy_above_hull_meV_per_atom": 12, "magnetic_order": "none"}, "notes_on_the_results": {"notes": ["The remaining notes are on the crystal's structure and ground state.", "The crystal lies 12 meV per atom above another structure of this formula, one built by analogy with a form of TiI₄, in space group C2/c."]}, "run_times": {"this_property": ["Our DFT code, r²SCAN+rVV10 single point with Bader charges (20 atoms, 72 k-points): 19 s on 16 vCPUs (AMD EPYC)."]}}